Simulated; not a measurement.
{"formula": "Cs3LaSm2Te6", "space_group": "C2/m", "property": "refractive index and optical absorption", "method": {"name": "r²SCAN+rVV10 by independent particles, moved to HSE06's gap, without excitons, local fields, phonons or spin–orbit coupling", "program": "our DFT code", "known_error": "We have no test with 4f electrons held in the core, and in our tests on 54 other crystals with direct gaps over 1.2 eV, it missed the refractive index measured below the gap by 3% on average."}, "notes": ["The onsets share the error of HSE06's gap. In our tests on six semiconductors with 4f electrons in the core, HSE06's gap was narrower than the measured one, mostly an edge of absorption, by 0.35 eV on average and by up to 0.6.", "Coordinates of k are in the reciprocal axes of the conventional cell.", "The remaining notes are on the crystal's structure and ground state.", "Sm is calculated as trivalent, with its 4f electrons held in the core, so their moment and levels are left out. Its PAW file is pslibrary's, regenerated with an added f projector that was set by agreement with VASP.", "Sm's empty 4f level may really lie below the conduction band, and narrow the gap.", "The gap in r²SCAN+rVV10 is typically 20 to 30% too narrow, by our tests.", "With spin–orbit coupling a gap in r²SCAN+rVV10 is usually too narrow, so it needn't be nearer the real one than the gap without.", "The ground state's values with spin–orbit coupling are our DFT code's without it, plus the changes that VASP finds in r²SCAN, since our DFT code can't add it with our PAW files that hold 4f electrons in the core."], "caution": "Some of these results are doubtful; see the notes after them.", "structure": {"cell": {"a": 8.006, "b": 13.867, "c": 9.261, "beta": 106.75}, "sites": [["Cs", "2a", 0, 0, 0], ["Cs", "4g", 0, 0.3356, 0], ["La", "2d", 0, 0.5, 0.5], ["Sm", "4h", 0, 0.1669, 0.5], ["Te", "4i", 0.2246, 0, 0.6953], ["Te", "8j", 0.2358, 0.3298, 0.6965]], "relaxed_in": "r²SCAN+rVV10", "starting_structure": "a calculated one from the Alexandria database"}, "values": {"refractive_index_at_long_wavelengths": 2.45, "electronic_permittivity": 6.02, "refractive_index_at_589_nm": 2.76, "refractive_index_at_589_nm_by_polarisation": {"perpendicular to the ab plane": 2.6, "along b": 2.83, "along a": 2.83}, "birefringence_at_long_wavelengths": 0.121, "birefringence_at_589_nm": 0.226, "abbe_number": null, "onset_of_direct_absorption_at_1_per_μm_eV": 2.65, "onset_above_band_gap_eV": 0.67, "onset_of_direct_absorption_at_10_per_μm_eV": 2.76, "direct_absorption_at_589_nm_per_μm": 0, "efficiency_of_an_ideal_solar_cell_0.5_μm_thick_by_direct_absorption_percent": 7.0}, "ground_state": {"method": "r²SCAN+rVV10", "program": "our DFT code", "energy_above_hull_meV_per_atom": 1, "magnetic_order_without_4f_moments": "none"}, "notes_on_the_results": {"notes": ["Every transition is moved up by 0.40 eV, which makes the least direct gap 2.48 eV, as in HSE06. The band gap in HSE06 is 1.99 eV, and without phonons nothing is absorbed between the two.", "The transition across r²SCAN+rVV10's least direct gap, at a point near k = (0.5, 0.33, −0.45), is forbidden or nearly so: its Kane energy 2|p|²/m is under 0.01 eV. The first transition at that point whose mean Kane energy is 1 eV or more lies 0.24 eV higher.", "The polarisations' onsets lie close together: their spread, from where one reaches 1 per μm to where all do, is 0.06 eV.", "Up to 9 eV, the mean ε₂, smoothed by 0.1 eV, has peaks of 9.3 at 3.2 eV and 8.2 at 5.9 eV.", "The mean index rises by 0.4275 from 656 to 486 nm, for an Abbe number of 4.1, which doesn't count, since the crystal absorbs at or near those wavelengths.", "Sunlight (AM1.5G) offers 14.8 mA/cm² above the band gap of 1.99 eV, of which a film 500 nm thick on a mirror, with no reflection at its front, absorbs 4.6 by direct transitions. With only the radiative loss of a perfect absorber with that gap, a film's efficiency would be 7.0%. With so indirect a gap a real film also absorbs with a phonon's help, as silicon does, and could be far more efficient.", "If p, d or f levels of Te form a band edge, spin–orbit coupling mixes them, which can brighten a weak or forbidden transition, though not one that parity forbids. The 4f electrons of Sm are held in the core, so every transition from or to them is missing, and the real crystal can absorb light below these onsets. r²SCAN+rVV10 misplaces the f levels of La, so the transitions from or to them are unreliable.", "Spin–orbit coupling, which is left out, narrows the least direct gap by an estimated 0.12 eV, and may move the onsets by as much.", "The remaining notes are on the crystal's structure and ground state.", "The ground state's band edges weren't searched for again with spin–orbit coupling, so its gap with that may be too wide."]}, "run_times": {"this_property": ["Our DFT code, HSE06 single point with band energies (12 atoms, 3×3×3 k-mesh, bands at 7 k-points): 3.3 min on 16 vCPUs (AMD EPYC).", "Our DFT code, r²SCAN+rVV10 single point with independent-particle optics (12 atoms, 40 k-points, 20-point k-mesh for the optics, 182 bands, k·p interpolation between the k-points): 5.7 min on 4 vCPUs (Intel Xeon).", "Our DFT code, r²SCAN+rVV10 single point with independent-particle optics (12 atoms, 40 k-points, 1 k-point for the optics, 49 empty bands): 1.8 min on 4 vCPUs (Intel Xeon).", "Together these used 83 vCPU-minutes."]}}